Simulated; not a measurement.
{"formula": "FrAuPaTe3", "space_group": "Cmcm", "property": "band gap", "method": {"name": "HSE06, without phonons or spin–orbit coupling", "program": "dft", "known_error": "We have no test on such magnets, and in our tests on four magnetic dioxides of actinides HSE06 missed the measured gap by 0.3 eV on average."}, "notes": ["Whether the gap is direct is judged in the zone of the magnetic cell, which is twice as large as the crystal's primitive cell and folds its bands.", "Spin–orbit coupling, which is left out, splits a partly filled f shell, and may change this gap markedly.", "The remaining notes are on the crystal's structure and ground state.", "Nearly all the compounds of Fr from which the hull is built are copies of like elements' compounds, so a missing competing phase is likelier than usual.", "Few compounds of Pa have been made, so a missing competing phase is likelier than usual.", "A partly filled 5f shell has several states in r²SCAN, and a calculation can end in one that is up to 0.1 eV per atom above the lowest, with another gap and another ranking of the magnetic orders.", "r²SCAN+rVV10 can choose the wrong magnetic order, or give one to a crystal that really has none."], "caution": "The crystal's structure or ground state is in some doubt; see the notes after the results.", "values": {"band_gap_eV": 1.65, "gap_type": "direct", "least_direct_gap_eV": 1.65, "band_gap_with_spin_orbit_eV": null}, "structure": {"cell": {"a": 4.449, "b": 17.055, "c": 11.511}, "sites": [["Fr", "4c", 0, 0.2513, 0.25], ["Au", "4c", 0, 0.537, 0.25], ["Pa", "4a", 0, 0, 0], ["Te", "4c", 0, 0.9364, 0.25], ["Te", "8f", 0, 0.3764, 0.548]], "relaxed_in": "r²SCAN+rVV10", "starting_structure": "a guess, made by putting other elements into another crystal's structure, with its cell estimated from like compounds, by learned potentials and a fit to DFT's volumes"}, "ground_state": {"method": "r²SCAN+rVV10", "program": "dft", "energy_above_hull_meV_per_atom": 0, "band_gap_eV": 0.78, "band_gap_with_spin_orbit_eV": 0.61, "magnetic_order": "antiferromagnetic"}, "notes_on_the_results": {"notes": ["HSE06 with spin–orbit coupling isn't set up here for magnets. The change that the coupling makes in r²SCAN+rVV10 would leave a gap of 1.48 eV, but what it does to this partly filled shell there needn't hold in HSE06.", "The remaining notes are on the crystal's structure and ground state.", "The ground state's moments on protactinium are the spins alone, without the orbital moments that spin–orbit coupling brings. The real moments on protactinium, and their order, may be quite different, or they may vanish.", "The ground state's band edges weren't searched for again with spin–orbit coupling, so its gap with that may be too wide."]}, "run_times": {"this_property": ["HSE06 single point with band energies, 2 runs (24 atoms, 6 k-points, bands at 2 k-points, spin-polarised): 18 to 32 min each on 32 vCPUs (Intel Xeon).", "PBEsol+U single point, with its SCF unconverged, 2 runs (24 atoms, 4 k-points, spin-polarised): 6.5 to 9.1 min each on 4 vCPUs (Intel Xeon).", "PBEsol+U single point (24 atoms, 4 k-points, spin-polarised): 7.5 min on 16 vCPUs (Intel Xeon).", "PBEsol+U single point (24 atoms, 4 k-points, spin-polarised): 58 s on 4 vCPUs (Intel Xeon).", "PBEsol+U search for the lowest filling of the orbitals (24 atoms, 4 k-points, spin-polarised, light settings): 4.3 min on 16 vCPUs (AMD EPYC).", "Together these used 31 vCPU-hours."]}}